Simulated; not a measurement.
{"formula": "BaGa2As2O7", "space_group": "R32", "property": "Seebeck coefficient against doping and temperature", "of": {"carriers": "holes"}, "method": {"name": "Boltzmann equation at a constant relaxation time, on r²SCAN's bands with spin–orbit coupling", "program": "The DFT code and BoltzTraP2 26.3.1", "known_error": "In our only tests with gaps over 1 eV in r²SCAN, on three oxides and TiCoSb, whose gaps reach 2.2 eV, it fell short of all 14 measured coefficients, typically by a third. Our checks add no k-points between the lines that a note describes, so a value can occasionally be off by several times what they show, above all where many bands cross near an edge, as in a supercell."}, "notes": ["Each mass is that of one parabolic band with as many holes and the same conductivity or Seebeck coefficient.", "The values without an axis are for grains of all orientations side by side.", "While one sign of carrier conducts, the coefficient depends on how the relaxation time changes with energy, and not on its length. The second set of values has scattering in proportion to the density of states, which in doped crystals missed measurements by more, nearly always falling short, and sometimes had the wrong sign.", "Doping only moves the Fermi level in the static crystal's bands, which is crude at 10²¹ per cm³. Phonon drag and polarons are left out, and whether the crystal can be so doped or so heated isn't calculated.", "The remaining notes are on the crystal's structure and ground state.", "The gap in r²SCAN is typically 20 to 30% too narrow, by our tests."], "caution": "Some of these results are doubtful; see the notes after them.", "structure": {"cell": {"a": 5.357, "c": 25.048}, "sites": [["Ba", "3a", 0, 0, 0], ["Ga", "6c", 0, 0, 0.4296], ["As", "6c", 0, 0, 0.2302], ["O", "3b", 0, 0, 0.5], ["O", "18f", 0.019, 0.5953, 0.9336]], "relaxed_in": "r²SCAN", "starting_structure": "a calculated one, made by putting other elements into a structure from the Materials Project or the Crystallography Open Database and relaxing it with the learned potential PET-OMat"}, "values": {"net_doping_per_cm3": [1e+18, 1e+19, 1e+20, 1e+21], "seebeck_coefficient_microvolt_per_K": {"300 K": [758, 560, 365, 189], "600 K": [833, 635, 437, 240], "900 K": [855, 656, 458, 258]}, "seebeck_coefficient_with_scattering_by_density_of_states_microvolt_per_K": {"300 K": [637, 439, 246, 94], "600 K": [786, 588, 392, 213], "900 K": [852, 654, 456, 266]}, "seebeck_coefficient_by_axis_microvolt_per_K": {"a": {"300 K": [792, 594, 399, 222], "600 K": [869, 671, 473, 275], "900 K": [887, 688, 490, 290]}, "c": {"300 K": [744, 546, 352, 174], "600 K": [811, 613, 414, 216], "900 K": [829, 631, 432, 231]}}, "conductivity_over_relaxation_time_1e18_per_ohm_m_s": {"300 K": [0.006, 0.06, 0.59, 5.0], "600 K": [0.0042, 0.042, 0.41, 3.9], "900 K": [0.0035, 0.035, 0.35, 3.4]}, "conductivity_over_relaxation_time_by_axis_1e18_per_ohm_m_s": {"a": {"300 K": [0.0026, 0.026, 0.25, 2.4], "600 K": [0.0024, 0.024, 0.24, 2.4], "900 K": [0.0023, 0.023, 0.23, 2.3]}, "c": {"300 K": [0.013, 0.13, 1.3, 10], "600 K": [0.0078, 0.078, 0.77, 7.1], "900 K": [0.0058, 0.058, 0.58, 5.5]}}, "fermi_level_below_the_valence_band_top_eV": {"300 K": [-0.15, -0.1, -0.03, 0.03], "600 K": [-0.38, -0.27, -0.15, -0.02], "900 K": [-0.62, -0.44, -0.27, -0.08]}, "conductivity_mass_in_electron_masses": {"300 K": [4.7, 4.7, 4.8, 5.6], "600 K": [6.8, 6.8, 6.8, 7.1], "900 K": [8.0, 8.0, 8.1, 8.3]}, "seebeck_mass_in_electron_masses": {"300 K": [7.7, 7.8, 7.9, 8.7], "600 K": [6.9, 6.9, 6.9, 6.7], "900 K": [5.5, 5.5, 5.5, 5.2]}, "highest_power_factor_over_relaxation_time_1e10_W_per_m_K2_s": {"300 K": 18, "600 K": 23, "900 K": 23}, "doping_at_that_power_factor_per_cm3": {"300 K": 1e+21, "600 K": 1e+21, "900 K": 1e+21}, "seebeck_coefficient_at_that_power_factor_microvolt_per_K": {"300 K": 189, "600 K": 240, "900 K": 258}, "gap_of_these_bands_eV": 4.53}, "ground_state": {"method": "r²SCAN", "program": "dft", "energy_above_hull_meV_per_atom": 0, "magnetic_order": "none"}, "notes_on_the_results": {"notes": ["The bands have a gap of 4.53 eV, against a gap of 4.54 eV without spin–orbit coupling.", "Within 0.3 eV of their top, the valence bands have maxima at Γ (one valley) and at the zone-boundary point k = (0.5, 0, 0.5) (3 valleys, in one spin–orbit branch, 0.05 eV lower). Here k is in the reciprocal axes of the conventional cell. Valleys with a barrier of under 15 meV between them count as one. Where the coupling parts the spins, a valley that is named for a point may lie beside it. Where two bands cross, the interpolation can make the crossing look like a valley.", "The sums count the calculated bands' states within 1.2 eV of the band edges, with BoltzTraP2's limit on the Fermi function's argument (fd._FD_XMAX) set to 60. For the second set, our script finds the mean squared velocity at each energy in bins of 0.005 meV, on up to eight randomly shifted k-meshes.", "BoltzTraP2 interpolated the bands from 303 k-points that symmetry leaves distinct, and misses further points near the edges by about 1 meV. The crystal's lattice planes lie up to 8.3 Å apart, so each k-point near a band edge was put on a line of 16 across the zone, at right angles to those planes. As a check, the sums were repeated with lines of half as many, and with a Fourier series that is smoother from one line to the next, each time with other random shifts. That changes the given tables of Seebeck coefficients and conductivities by 1% or less, with a coefficient's size taken as at least 86 μV/K and at most 500.", "The highest power factor is sought among the dopings of 10¹⁷ to 10²¹ per cm³ that give the coefficient the carriers' own sign, and leave the Fermi level within 0.5 eV of the gap. At 300, 600 and 900 K it is still rising at one of those limits."]}, "run_times": {"this_property": ["r²SCAN+SOC single point with band energies, 2 runs (12 atoms, 49 k-points): 21 s (bands at 28 k-points) and 84 s (bands at 120 k-points) on 16 vCPUs (Intel Xeon).", "r²SCAN+SOC single point with band energies (12 atoms, 49 k-points, bands at 201 k-points): 2.1 min on 16 vCPUs (Intel Xeon).", "BoltzTraP2, band interpolation and Boltzmann transport, 3 runs (12 atoms, 16 bands): from 34 s (155 irreducible k-points) to 35 s (303 irreducible k-points) on 4 vCPUs (AMD EPYC), summing to 1.7 min.", "BoltzTraP2, band interpolation and search for valleys (12 atoms, 16 bands, 108 irreducible k-points): 3 s on 4 vCPUs (AMD EPYC).", "Together these used 69 vCPU-minutes."]}}